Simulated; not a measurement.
{"material": "amorphous Ba₀.₈Ti₀.₂O₁.₂ on GaN", "family": "amorphous insulators on GaN and silicon carbide", "design": {"channel": "GaN", "host": "Ba", "guest": "Ti", "share": 0.2, "nitrogen": 0}, "what": "one cell of amorphous Ba₀.₈Ti₀.₂O₁.₂", "formula": "Ba32Ti8O48", "method": "Quenched from the melt with the learned potential PET-MAD, which also gave the vibrations, and relaxed with its cell in r²SCAN (our DFT code). The gap with vibrations is from one snapshot, so its difference from the gap at rest is noisy. A gap is at Γ. It passes over one filled level for every 20 anions, and up to as many empty ones that are spread over fewer than ten atoms. The optical permittivity is from r²SCAN in VASP.", "check_against_measurements": {"summary": "Barriers for holes were compared with 18 photoemission values from three groups, mostly of simple oxides on GaN. A change of insulator within one group's values was 0.63 eV off, against 1.03 eV for predicting no change, but among the metal oxides alone it was hardly better than predicting no change. Barriers for electrons failed the same check (1.6 eV off, no better than no change), and oxynitrides, the interface's own dipole and the other properties are unchecked.", "properties": {"barrier for holes": {"bar": "missed, with an error in a change of 0.63 eV, where 0.5 was allowed and predicting no change gives 1.03", "least_change_taken_as_resolved": "0.65 eV"}}, "failed": {"barrier for electrons": "an error in a change of 1.63 eV, against a bar of 0.50 and 1.60 for predicting no change"}}, "known_limit": "Against 12 measured cases on GaN and SiC, ten of this method's conduction edges were within about 0.8 eV, as often high as low. MgO's was about 3 eV too low, and that of an oxide of Al and Ti 1.5 eV too high. So a change in the barrier for electrons between insulators was no better than predicting none.", "caveats": ["By our own rule, a cell is partly crystallised if its cations' strongest Bragg peak is over half a perfect crystal's. Glassy ones have 0.15 to 0.4 of it, and some lie between.", "The hybrid's gaps of these glasses can miss those of real films by about 2 eV either way. Silica's is 9.9 eV against a measured 8.9 (Afanas'ev and Stesmans, 2000), and MgO's barriers on GaN are 2.3 eV for holes and 0.1 for electrons, against a measured 1.2 and 2.8 (Supardan and colleagues, 2019)."], "quench_ps": 14.1, "partly_crystallised": false, "density_g_cm3": 4.818, "optical_permittivity_zz": 3.39, "gap_ev": {"r2scan": 3.014, "hse06": 3.881, "dielectric_dependent_pbe0": 4.962, "dielectric_dependent_pbe0_with_vibrations": 4.687}, "cations": {"Ba": {"anions_around": 5.469, "median_bond_angstrom": 2.721}, "Ti": {"anions_around": 4.0, "median_bond_angstrom": 1.818}}, "largest_force_left_ev_angstrom": 0.036, "structure_from_learned_potential": {"lattice_angstrom": [[12.382, 0.0, 0.0], [0.0, 12.382, 0.0], [0.0, 0.0, 12.382]], "sites_fractional": [["Ba", 0.6206, 0.2026, 0.5053], ["O", 0.481, 0.965, 0.8196], ["Ba", 0.2552, 0.0696, 0.0554], ["Ba", 0.6061, 0.958, 0.0272], ["Ti", 0.9153, 0.5649, 0.1517], ["Ba", 0.6753, 0.5558, 0.9386], ["O", 0.3971, 0.4943, 0.2346], ["Ti", 0.0784, 0.9278, 0.9013], ["O", 0.5182, 0.4348, 0.9827], ["Ba", 0.508, 0.119, 0.263], ["Ba", 0.0616, 0.8909, 0.2529], ["O", 0.7497, 0.3491, 0.7835], ["Ba", 0.0462, 0.3273, 0.2017], ["O", 0.8504, 0.3079, 0.2631], ["O", 0.2577, 0.7229, 0.1788], ["O", 0.6987, 0.4035, 0.5614], ["Ba", 0.2169, 0.3816, 0.5801], ["O", 0.972, 0.1909, 0.7341], ["Ba", 0.3922, 0.483, 0.8187], ["Ba", 0.9049, 0.3209, 0.5988], ["O", 0.7725, 0.5292, 0.1459], ["Ba", 0.0775, 0.0379, 0.6507], ["O", 0.8996, 0.5313, 0.5188], ["O", 0.721, 0.1278, 0.2725], ["O", 0.2681, 0.9267, 0.6259], ["Ti", 0.2718, 0.8109, 0.5384], ["Ti", 0.4234, 0.3932, 0.337], ["Ba", 0.0696, 0.637, 0.685], ["Ba", 0.7263, 0.4891, 0.3699], ["Ti", 0.8456, 0.1755, 0.3313], ["O", 0.3958, 0.7854, 0.4596], ["Ti", 0.6417, 0.3945, 0.695], ["Ba", 0.5259, 0.2172, 0.8914], ["O", 0.654, 0.6674, 0.4385], ["O", 0.3369, 0.2982, 0.8648], ["Ba", 0.3235, 0.8177, 0.8075], ["Ba", 0.442, 0.6423, 0.0887], ["O", 0.7096, 0.9175, 0.8354], ["Ba", 0.1969, 0.1558, 0.384], ["O", 0.4579, 0.0645, 0.4546], ["O", 0.5915, 0.5303, 0.7315], ["O", 0.5623, 0.3403, 0.3286], ["O", 0.5365, 0.2929, 0.6863], ["O", 0.7225, 0.162, 0.993], ["O", 0.1474, 0.2381, 0.0547], ["O", 0.9342, 0.7036, 0.1236], ["O", 0.9985, 0.488, 0.059], ["Ba", 0.8467, 0.7948, 0.933], ["Ba", 0.4868, 0.6229, 0.5562], ["O", 0.2777, 0.6973, 0.6338], ["Ba", 0.7105, 0.7659, 0.2079], ["O", 0.6279, 0.0286, 0.6445], ["O", 0.9704, 0.1058, 0.2862], ["O", 0.0974, 0.7938, 0.8419], ["Ti", 0.0102, 0.5007, 0.4306], ["Ti", 0.5996, 0.9212, 0.7412], ["O", 0.3817, 0.4599, 0.4623], ["O", 0.5821, 0.7973, 0.6615], ["Ba", 0.5823, 0.8931, 0.4644], ["O", 0.8262, 0.1802, 0.4766], ["O", 0.625, 0.7271, 0.0271], ["Ba", 0.7951, 0.1156, 0.798], ["O", 0.3333, 0.2833, 0.2991], ["O", 0.8691, 0.6134, 0.8034], ["O", 0.4474, 0.1602, 0.0735], ["O", 0.2192, 0.0155, 0.2482], ["O", 0.9454, 0.9811, 0.8768], ["O", 0.1237, 0.562, 0.4915], ["O", 0.9798, 0.5375, 0.2876], ["Ba", 0.6837, 0.3064, 0.134], ["Ba", 0.8895, 0.0728, 0.0789], ["O", 0.206, 0.1776, 0.593], ["O", 0.0526, 0.3596, 0.4339], ["Ba", 0.1463, 0.2441, 0.8453], ["Ba", 0.3894, 0.0944, 0.6466], ["Ba", 0.9332, 0.435, 0.8638], ["Ba", 0.3555, 0.8751, 0.2765], ["Ba", 0.2592, 0.6174, 0.3501], ["O", 0.1818, 0.0187, 0.8494], ["O", 0.7945, 0.9103, 0.0971], ["O", 0.3236, 0.6419, 0.928], ["O", 0.0953, 0.9117, 0.0456], ["Ba", 0.1403, 0.6776, 0.0234], ["O", 0.1677, 0.8144, 0.4354], ["O", 0.0975, 0.4459, 0.7416], ["Ba", 0.3441, 0.3417, 0.0783], ["Ba", 0.7535, 0.6484, 0.6346], ["O", 0.5491, 0.9015, 0.2308]]}, "structure_after_r2scan": {"lattice_angstrom": [[12.858, 0.648, 0.312], [0.648, 12.213, -0.113], [0.312, -0.113, 12.211]], "sites_fractional": [["Ba", 0.6032, 0.2162, 0.5324], ["O", 0.4821, 0.9506, 0.8511], ["Ba", 0.2892, 0.0543, 0.042], ["Ba", 0.6095, 0.9487, 0.0269], ["Ti", 0.9101, 0.5133, 0.113], ["Ba", 0.6642, 0.5799, 0.9462], ["O", 0.3802, 0.4942, 0.2603], ["Ti", 0.0905, 0.9364, 0.8996], ["O", 0.5631, 0.4252, 0.0209], ["Ba", 0.5345, 0.1321, 0.2646], ["Ba", 0.1084, 0.9151, 0.2707], ["O", 0.736, 0.4047, 0.8019], ["Ba", 0.0432, 0.2773, 0.2175], ["O", 0.8412, 0.3072, 0.3054], ["O", 0.2322, 0.7332, 0.197], ["O", 0.677, 0.4418, 0.5721], ["Ba", 0.188, 0.3774, 0.5565], ["O", 0.9606, 0.2324, 0.7168], ["Ba", 0.3492, 0.4701, 0.7834], ["Ba", 0.8761, 0.3276, 0.5553], ["O", 0.7703, 0.5398, 0.1441], ["Ba", 0.0861, 0.0623, 0.6554], ["O", 0.8653, 0.534, 0.4577], ["O", 0.7376, 0.1299, 0.2373], ["O", 0.3384, 0.9355, 0.6228], ["Ti", 0.281, 0.8392, 0.5406], ["Ti", 0.4116, 0.3927, 0.3638], ["Ba", 0.0844, 0.6554, 0.6791], ["Ba", 0.6983, 0.4832, 0.3547], ["Ti", 0.8334, 0.1635, 0.3323], ["O", 0.3776, 0.7914, 0.4299], ["Ti", 0.6275, 0.4285, 0.7134], ["Ba", 0.546, 0.2443, 0.9159], ["O", 0.6343, 0.6786, 0.4271], ["O", 0.3406, 0.29, 0.8757], ["Ba", 0.3477, 0.8007, 0.8061], ["Ba", 0.4294, 0.5901, 0.0833], ["O", 0.7131, 0.8934, 0.8291], ["Ba", 0.2854, 0.1067, 0.4233], ["O", 0.4649, 0.1039, 0.4732], ["O", 0.5522, 0.557, 0.7539], ["O", 0.5503, 0.3432, 0.3567], ["O", 0.5411, 0.3192, 0.7149], ["O", 0.732, 0.1449, 0.9711], ["O", 0.1808, 0.2332, 0.066], ["O", 0.9493, 0.5981, 0.0033], ["O", 0.9253, 0.3757, 0.0546], ["Ba", 0.8798, 0.7847, 0.8959], ["Ba", 0.4858, 0.6251, 0.5511], ["O", 0.2785, 0.7151, 0.6234], ["Ba", 0.6996, 0.7563, 0.2234], ["O", 0.6057, 0.0363, 0.6706], ["O", 0.9594, 0.0945, 0.2761], ["O", 0.1178, 0.797, 0.8446], ["Ti", 0.9923, 0.5103, 0.3923], ["Ti", 0.5954, 0.9158, 0.7539], ["O", 0.3649, 0.4631, 0.4937], ["O", 0.5724, 0.7975, 0.6687], ["Ba", 0.5464, 0.9045, 0.4811], ["O", 0.8013, 0.1558, 0.4799], ["O", 0.5584, 0.7321, 0.0755], ["Ba", 0.8033, 0.1107, 0.7827], ["O", 0.333, 0.2844, 0.327], ["O", 0.8899, 0.6292, 0.7461], ["O", 0.4563, 0.1475, 0.0791], ["O", 0.2678, 0.0027, 0.2408], ["O", 0.9611, 0.9874, 0.8569], ["O", 0.08, 0.5869, 0.4658], ["O", 0.9954, 0.5174, 0.2359], ["Ba", 0.7322, 0.3118, 0.1056], ["Ba", 0.8765, 0.0298, 0.0827], ["O", 0.2203, 0.1879, 0.6268], ["O", 0.0387, 0.3697, 0.4221], ["Ba", 0.1531, 0.2596, 0.8599], ["Ba", 0.392, 0.1161, 0.7094], ["Ba", 0.9346, 0.4431, 0.83], ["Ba", 0.4038, 0.8387, 0.2251], ["Ba", 0.2483, 0.6321, 0.3693], ["O", 0.1909, 0.0219, 0.849], ["O", 0.7924, 0.8611, 0.0762], ["O", 0.3137, 0.6242, 0.9252], ["O", 0.0862, 0.9225, 0.0468], ["Ba", 0.1408, 0.6827, 0.0292], ["O", 0.1586, 0.9017, 0.4897], ["O", 0.1378, 0.4613, 0.7471], ["Ba", 0.3364, 0.3264, 0.1033], ["Ba", 0.7492, 0.6553, 0.6096], ["O", 0.5664, 0.9235, 0.2656]]}, "run_times": ["r²SCAN and HSE06 on the channel's crystal in our DFT code (4 atoms): 11 s on 16 vCPUs (Intel Xeon).", "melt, quench and vibrations of the glass with PET-MAD, 6 runs (88 atoms): 567 to 1,671 s each on 4 vCPUs (AMD EPYC, Intel Xeon).", "r²SCAN relaxation of the glass in our DFT code, 6 runs (88 atoms): 471 to 1,022 s each on 16 vCPUs (Intel Xeon).", "levels of the glass in our DFT code, once with HSE06 and twice with dielectric-dependent PBE0, 6 runs (88 atoms): 453 to 738 s each on 16 vCPUs (Intel Xeon).", "melt and quench of the insulator on the channel with PET-MAD, 10 runs (276 atoms): 852 to 2,366 s each on 16 vCPUs (AMD EPYC).", "r²SCAN relaxation of the stack in our DFT code, 10 runs (366 atoms): 873 to 1,919 s each on 16 vCPUs (Intel Xeon)."]}